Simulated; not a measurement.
{"formula": "Ce2NI3", "space_group": "C2/m", "property": "band gap", "method": {"name": "HSE06, without phonons or spin–orbit coupling", "program": "dft", "known_error": "We have no test on such magnets, and in our tests on 44 magnetic insulators of 3d metals HSE06 missed the measured gap by 0.7 eV on average."}, "notes": ["Whether the gap is direct is judged in the zone of the magnetic cell, which is twice as large as the crystal's primitive cell and folds its bands.", "Spin–orbit coupling, which is left out, splits a partly filled f shell, and may change this gap markedly.", "The remaining notes are on the crystal's structure and ground state.", "r²SCAN leaves the 4f electron of trivalent Ce at the Fermi level, which can make an insulator a metal. A partly filled 4f shell has several states in r²SCAN, and a calculation can end in one that is up to 0.1 eV per atom above the lowest.", "r²SCAN+rVV10 can choose the wrong magnetic order, or give one to a crystal that really has none."], "caution": "The crystal's structure or ground state is in some doubt; see the notes after the results.", "structure": {"cell": {"a": 18.658, "b": 4.131, "c": 11.931, "beta": 120.94}, "sites": [["Ce", "4i", 0.0753, 0, 0.4565], ["Ce", "4i", 0.3723, 0, 0.2242], ["N", "4i", 0.0674, 0, 0.6437], ["I", "4i", 0.1616, 0, 0.0132], ["I", "4i", 0.2734, 0, 0.3801], ["I", "4i", 0.452, 0, 0.7707]], "relaxed_in": "r²SCAN+rVV10", "starting_structure": "a calculated one from the Alexandria database"}, "values": {"band_gap_eV": 1.57, "gap_type": "indirect", "least_direct_gap_eV": 1.6, "band_gap_with_spin_orbit_eV": null}, "ground_state": {"method": "r²SCAN+rVV10", "program": "dft", "energy_above_hull_meV_per_atom": 44, "band_gap_eV": 0.17, "band_gap_with_spin_orbit_eV": 0.16, "magnetic_order": "antiferromagnetic"}, "notes_on_the_results": {"notes": ["HSE06 with spin–orbit coupling isn't set up here for magnets. The change that the coupling makes in r²SCAN+rVV10 would leave a gap of 1.56 eV, but what it does to this partly filled shell there needn't hold in HSE06.", "The remaining notes are on the crystal's structure and ground state.", "The crystal lies 44 meV per atom above another structure of this formula, one built by analogy with a form of Gd₂NBr₃, in space group P-1.", "In its magnetic order, a distortion strains the crystal by up to 0.3% and shifts atoms by up to 0.02 Å, which is averaged out in the structure that is given.", "The ground state's band edges weren't searched for again with spin–orbit coupling, so its gap with that may be too wide."]}, "run_times": {"this_property": ["HSE06 single point with band energies, with its SCF unconverged, 2 runs (24 atoms, 12 k-points, bands at 6 k-points, spin-polarised): 3.0 to 5.4 min each on 32 vCPUs (Intel Xeon).", "PBEsol+U single point, with its SCF unconverged, 2 runs (24 atoms, 6 k-points, spin-polarised): 11 to 19 min each on 16 vCPUs (Intel Xeon).", "PBEsol+U single point (24 atoms, 6 k-points, spin-polarised): 13 min on 16 vCPUs (Intel Xeon).", "PBEsol+U single point (24 atoms, 6 k-points, spin-polarised): 1.7 min on 4 vCPUs (Intel Xeon).", "PBEsol+U search for the lowest filling of the orbitals (24 atoms, 6 k-points, spin-polarised, light settings): 9.3 min on 4 vCPUs (Intel Xeon).", "HSE06 single point with band energies (24 atoms, 12 k-points, bands at 6 k-points, spin-polarised): 61 min on 32 vCPUs (Intel Xeon).", "Together these used 49 vCPU-hours."]}}